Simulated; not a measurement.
{"formula": "Nb8Mo", "space_group": "I4/mmm", "property": "Bader charges", "method": {"name": "r²SCAN, with Bader's analysis of the density", "program": "our DFT code", "known_error": "In our tests on over 100 crystals, our DFT code's and VASP's mean charges of an element differed by 0.01 e in the median, and by about 0.3 e at most, in perchlorates, where our DFT code's match a calculation with all the electrons."}, "notes": ["Sites are numbered by element in the order of the structure's list, and are given only where an element's atoms differ by 0.05 e or more.", "A Bader charge is not an oxidation state: in a salt it's usually smaller, and in an alloy it also counts how the atoms share the space.", "Our own script averages the atoms' charges, and gives any maximum of the density on a bond between two like atoms of a non-metal or metalloid to those atoms.", "Electrons between the atoms, as in an electride, count as an atom's unless the density has a maximum there."], "structure": {"cell": {"a": 9.872, "c": 3.275}, "sites": [["Nb", "8h", 0.3372, 0.3372, 0], ["Nb", "8i", 0.3335, 0, 0], ["Mo", "2a", 0, 0, 0]], "relaxed_in": "r²SCAN", "starting_structure": "a calculated one from the Alexandria database"}, "values": {"mean_charges_e": {"Nb": 0.09, "Mo": -0.69}, "charges_of_unlike_sites_e": {"Nb1": 0.15, "Nb2": 0.02}, "mean_basin_volumes_Å3": {"Nb": 17.5, "Mo": 19.2}}, "ground_state": {"method": "r²SCAN", "program": "our DFT code", "energy_above_hull_meV_per_atom": 6, "magnetic_order": "none"}, "run_times": {"this_property": ["Our DFT code, r²SCAN single point with Bader charges (9 atoms, 648 k-points): 27 s on 4 vCPUs (AMD EPYC)."]}}